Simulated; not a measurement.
{"fragment": "CH3OH", "formula": "CH4O", "face": "Al₃Ta(110)", "about": "Part of a network of reactions for the thermal atomic layer deposition of Al3Ta on itself. The slab was cut from the crystal at rev-vdW-DF2's lattice (a = 3.846, c = 8.550 Å), and is 8.1 Å thick, with its lowest 57% of atoms held and Al outermost. In rev-vdW-DF2 it had the lowest surface energy of 23 endings of 9 low-index faces that aren't polar, each in its smallest cell, at chemical potentials midway between those of the film's equilibria with its two neighbouring solids. In rev-vdW-DF2's tests of this slab with Cl, CO and an adatom, a finer k-mesh than the energies' moved an energy of adsorption by up to 0.01 eV (0.7%), a wider cell (where the site was the same) by 0.01 eV (0.6%), and more held layers by 0.04 eV (2.3%), where the percentages are of those energies' mean size.", "method": "Plane-wave PAW DFT. rev-vdW-DF2 made the structures and vibrations, from starts that learned potentials proposed, and r²SCAN+rVV10, optB88-vdW and RPBE are single points on those structures. optB88-vdW is close kin to rev-vdW-DF2, so their agreement shows little, and RPBE has no dispersion, so it binds large fragments too weakly. A star marks what is adsorbed. Each fragment is alone in its cell on a clean face, where a film that grows is crowded and rough. Energies are electronic, with no zero-point energy unless they say so. The slab is Al66Ta18, with its lowest 48 atoms held, in a cell of 1.40 nm² by 25 Å, with a dipole correction. Its k-mesh is 2×2 shifted for structures and 3×3 for energies, which are extrapolated from a Gaussian smearing of 0.2 eV. Each energy had a search for lower electronic states. rev-vdW-DF2's also tested for a magnet, and the other methods have spin only where it found one. Free molecules and solids were relaxed in rev-vdW-DF2 too, in cells and meshes of their own, and each method has one cutoff for them and the slab. Atoms count as bonded within 1.22 times the sum of their covalent radii plus 0.1 Å, and hollows of different stacking aren't told apart. Wavenumbers are with the slab held still, so by the reduced mass the stretch of a bond to one of its atoms is too low, by up to about half where that atom is much the lighter.", "search": "The learned potential PET-MAD relaxed 40 starts, which were made by docking it at random sites. It then tried 16 changes to the lowest. Another learned potential relaxed 96 more starts. DFT relaxed 4 of the proposed structures.", "known_errors": ["Against 9 binding energies of H, O and small molecules on Ru, Rh and Ir, derived from measurements, the mean absolute error was 0.33 eV (29% of the mean size) in rev-vdW-DF2, 0.49 (43%) in r²SCAN+rVV10, 0.33 (29%) in optB88-vdW and 0.29 (25%) in RPBE. In rev-vdW-DF2, all of them were too strong. RPBE's error is mostly that of NH₃ and two alkanes, which it binds too weakly or not at all. In rev-vdW-DF2, 7 differences between them of over 0.2 eV (0.61 on average) were 25% off, and 100% had the right sign. So rev-vdW-DF2 missed our pass mark (0.2 eV and 25%, with differences under 50% off and 85% right in sign). Trends between faces are barely tested. No measured case had a halogen, a precursor or a large ligand, or was on Mo or a compound.", "A random 75 early fragments were searched again, about three times as hard and from another seed. In rev-vdW-DF2 that found a state over 0.1 eV lower (3% of a mean formation energy) in 6 of them, by at most 0.8 eV. The larger ones among them had had about 50 to 65 starts on PET-MAD, where later ones have 112."], "adsorption_energy_eV": {"reaction": "CH3OH(g) → CH3OH*", "rev-vdW-DF2": -0.74, "r²SCAN+rVV10": -0.83, "optB88-vdW": -0.76, "RPBE": -0.29, "range": "0.54 eV, 82% of their mean size (0.09 eV without RPBE)", "signs": "agree"}, "formation_energy_eV": {"reaction": "CH4(g) + H2O(g) → CH3OH* + H2(g)", "rev-vdW-DF2": 0.43, "r²SCAN+rVV10": 0.45, "optB88-vdW": 0.39, "RPBE": 1.0, "range": "0.61 eV, 107% of their mean size (0.06 eV without RPBE)", "signs": "agree"}, "desorption": {"about": "Whole, by detailed balance with an ideal gas, assuming that every collision sticks with no barrier, on 15 sites a nm². It may react sooner. The adsorbate's atoms vibrate harmonically on a rigid slab, with imaginary modes and those under 50 cm⁻¹ raised to that, which understates the entropy of what is loosely bound.", "°C": [200, 300, 400], "rev-vdW-DF2_zero_point_change_on_adsorbing_eV": 0.05, "free_energy_of_adsorption_at_10_Pa_eV": {"rev-vdW-DF2": [0.44, 0.68, 0.91], "r²SCAN+rVV10": [0.36, 0.59, 0.82], "optB88-vdW": [0.43, 0.66, 0.89]}, "log10_rate_constant_per_s": {"rev-vdW-DF2": [8.9, 10.1, 10.9], "r²SCAN+rVV10": [8.0, 9.3, 10.2], "optB88-vdW": [8.7, 9.9, 10.7], "range": [0.9, 0.8, 0.7]}, "unbound_at_this_structure_or_too_weakly_bound_for_a_rate_in": ["RPBE"]}, "in_rev-vdW-DF2": {"bonded": "O to 1 Al", "bonds_to_the_slab_Å": {"O5–Al(s)": [2.04]}, "own_bonds_Å": {"C1–H2": 1.09, "C1–H3": 1.1, "C1–H4": 1.1, "C1–O5": 1.46, "O5–H6": 0.99}, "bader_charge_e": -0.13, "bader_charges_e": {"C1": 0.42, "H2": 0.04, "H3": 0.03, "H4": 0.03, "O5": -1.21, "H6": 0.55}, "work_function_eV": {"clean": 4.01, "with_it": 3.48}, "largest_move_of_a_slab_atom_Å": 0.09, "wavenumbers_cm-1": "52 79 96 148 175 263 561 931 1050 1128 1292 1407 1436 1443 2942 3029 3061 3377", "structure_Å": "C1 0.00 0.00 2.95; H2 0.55 -0.94 3.03; H3 0.66 0.79 2.55; H4 -0.40 0.28 3.94; O5 -1.11 -0.25 2.04; H6 -1.64 0.58 1.91; Al(s) -0.93 -0.81 0.09"}, "run_times": ["a search for a fragment's poses with the learned potential PET-MAD (90 atoms): 195 s on 16 vCPUs (AMD EPYC).", "relaxations with a learned potential, and not DFT (90 atoms): 19 s on one shared H100.", "rev-vdW-DF2 relaxation of a slab, 5 runs (84 to 90 atoms): 35 to 262 s each on 16 vCPUs (AMD EPYC, Intel Xeon).", "rev-vdW-DF2 single point on a slab, with a search for lower electronic states, 3 runs (84 to 90 atoms): 18 to 329 s each on 16 vCPUs (AMD EPYC, Intel Xeon).", "r²SCAN+rVV10 single point on a slab, with a search for lower electronic states, 2 runs (84 to 90 atoms): 126 to 420 s each on 16 vCPUs (AMD EPYC, Intel Xeon).", "optB88-vdW single point on a slab, with a search for lower electronic states, 2 runs (84 to 90 atoms): 29 to 72 s each on 16 vCPUs (AMD EPYC, Intel Xeon).", "RPBE single point on a slab, with a search for lower electronic states, 2 runs (84 to 90 atoms): 28 to 146 s each on 16 vCPUs (AMD EPYC, Intel Xeon).", "rev-vdW-DF2 force constants of an adsorbate by finite differences in the DFT code (90 atoms): 805 s on 16 vCPUs (Intel Xeon)."]}